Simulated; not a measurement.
{"formula": "RbYPuBr6", "space_group": "P-31c", "property": "band gap", "method": {"name": "HSE06, without phonons or spin–orbit coupling", "program": "dft", "known_error": "We have no test on such magnets, and in our tests on four magnetic dioxides of actinides HSE06 missed the measured gap by 0.3 eV on average."}, "notes": ["The least direct gap is taken within one spin.", "Spin–orbit coupling, which is left out, splits the 5f bands of plutonium, and may change this gap markedly.", "HSE06 with spin–orbit coupling isn't set up here for magnets.", "The remaining notes are on the crystal's structure and ground state.", "A partly filled 5f shell has several states in r²SCAN, and a calculation can end in one that is up to 0.1 eV per atom above the lowest, with another gap and another ranking of the magnetic orders.", "r²SCAN puts the filled 5f levels of plutonium too high and the empty ones too low, so the real gap may be much wider than r²SCAN's, as it was by 1.5 to 2 eV in our tests of three dioxides.", "The ground state's two gaps alone don't show whether spin–orbit coupling has inverted the bands.", "r²SCAN+rVV10 can choose the wrong magnetic order, or give one to a crystal that really has none."], "caution": "The crystal's structure or ground state is in some doubt; see the notes after the results.", "values": {"band_gap_eV": 1.65, "gap_type": "indirect, but nearly direct", "valence_top_at": "Γ", "conduction_bottom_at": "M", "least_direct_gap_eV": 1.66, "least_direct_gap_at": "M", "band_gap_with_spin_orbit_eV": null}, "structure": {"cell": {"a": 7.543, "c": 13.962}, "sites": [["Rb", "2b", 0, 0, 0], ["Y", "2c", "1/3", "2/3", 0.25], ["Pu", "2d", "2/3", "1/3", 0.25], ["Br", "12i", 0.0184, 0.3819, 0.132]], "relaxed_in": "r²SCAN+rVV10", "starting_structure": "a calculated one from the Alexandria database"}, "ground_state": {"method": "r²SCAN+rVV10", "program": "dft", "energy_above_hull_meV_per_atom": 38, "band_gap_eV": 0.6, "band_gap_with_spin_orbit_eV": 0.35, "magnetic_order": "ferromagnetic", "kind_of_order_is_decided_in_this_method": false}, "notes_on_the_results": {"notes": ["Both edges belong to the majority spin.", "The remaining notes are on the crystal's structure and ground state.", "The ground state's moments on plutonium are the spins alone, without the orbital moments that spin–orbit coupling brings. The real moments on plutonium, and their order, may be quite different, or they may vanish.", "The magnetic order is undecided, since the lowest states are too close to rank with confidence. The spins lie 7.5 Å or more apart and hardly couple, so they would be paramagnetic at all but the lowest temperatures."]}, "run_times": {"this_property": ["HSE06 single point with band energies (18 atoms, 12 k-points, bands at 3 k-points, spin-polarised): 8.2 min on 16 vCPUs (Intel Xeon).", "HSE06 single point with band energies (18 atoms, 12 k-points, bands at 3 k-points, spin-polarised): 4.0 min on 32 vCPUs (Intel Xeon).", "PBEsol+U single point, 2 runs (18 atoms, 2×2×2 k-mesh, spin-polarised): 31 to 34 s each on 4 vCPUs (Intel Xeon).", "PBEsol+U search for the lowest filling of the orbitals (18 atoms, 2×2×2 k-mesh, spin-polarised, light settings): 89 s on 4 vCPUs (Intel Xeon).", "Together these used 4.5 vCPU-hours."]}}